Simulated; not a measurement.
{"material": "I4/mcm Co₂B(101) on Fddd TiSi₂(111)", "family": "joints between two conductors", "design": {"substrate": "TiSi2", "film": "Co2B", "fit": 1}, "method": "One abrupt interface between two stoichiometric slabs in vacuum, at 0 K, with the film strained to the substrate. Indices are on the axes of each space group's standard setting. Each crystal was relaxed beforehand in r²SCAN+rVV10 in VASP. The learned potential PET-MAD ranked its faces and endings, and with D3 chose the arrangement, and but for magnetic metals and some other magnets set the film's thinning and inner displacements and each slab's far face, which DFT holds as they are. r²SCAN+rVV10 in our DFT code (PAW, 480 eV, dipole correction) relaxed up to 6 Å on each side of the interface, and the same atoms of each slab alone, for up to three pairs of endings. The values are those of the pair with the highest work of separation less the cost of its two cuts, which is the potential's less what the bare slabs gain in DFT.", "check_against_measurements": {"summary": "The works were compared with published values for 30 pairs. The 6 pairs of solid elements, whose values rest on estimated surface energies, were 0.27 J/m² off (root mean square), but the 24 of a metal on a carbide, nitride or boride, mostly measured as liquid drops and then raised by 28% (the median by which the solid metals' calculated surface energies exceed their liquids' measured surface tensions), were 1.3 J/m² too high on average, and their differences hardly beat predicting none (1.15 against 1.26 J/m²). The work functions of 41 faces, nearly all of elements, were 0.31 eV off, and 0.11 eV too low on average. Works between other compounds, and the distance, are unchecked. About a fifth of the library was added after this comparison: most of its magnets, ordered alloys and semimetals, every crystal of over 24 atoms, and those with Pr, Nd or a noble gas.", "properties": {"work of separation": {"bar": "missed, with an error in a change of 1.18 J/m², against a bar of 0.45 and 1.44 for predicting no change", "least_change_taken_as_resolved": "1.45 J/m²"}, "contact potential": {"bar": "missed, with an error in a change of 0.41 eV, against a bar of 0.30 and 0.82 for predicting no change", "least_change_taken_as_resolved": "0.45 eV"}}}, "warnings": ["Nothing tests how far the two crystals would react in time, or whether this interface could be grown. Other faces, endings or oxygen contents can give very different values."], "substrate": {"formula": "TiSi2", "space_group": "Fddd", "lattice_lengths_A": [4.777, 8.226, 8.508], "face": "(111)", "cells_in_the_ending": 1, "outer_planes_before_relaxing": "Si, Si at 0.9 Å, Ti at 1.3 Å, Ti at 2.2 Å (the cut goes through a plane of Si₂, and leaves it partly filled, with Si)", "on_the_relaxed_bare_face": "each element's outermost atom lies at a depth of 0.0 Å for Si and 1.0 Å for Ti", "bare_work_function_eV": 4.58}, "film": {"formula": "Co2B", "space_group": "I4/mcm", "lattice_lengths_A": [4.914, 4.914, 4.244], "face": "(101)", "cells_in_the_ending": 1, "outer_planes_before_relaxing": "CoB, Co at 0.5 Å, CoB at 1.7 Å, Co at 2.1 Å", "on_the_relaxed_bare_face": "each element's outermost atom lies at a depth of 0.0 Å for Co and 0.3 Å for B", "note": "The lattice lengths are the unstrained crystal's, and the bare levels the strained film's.", "bare_work_function_eV": 4.66}, "fit": "3 cells of Co₂B(101) on 2 of TiSi₂(111), with [010] along [1-10], in 45.0 Å² and 111 atoms; the film is strained by −2.9% and −3.2% in the plane and +3.4% along its normal", "values": {"work_of_separation_J_per_m2": 4.33, "shortest_distance_across_A": 2.07, "contact_potential_eV": 0.09}, "standard_errors": {}, "definitions": {"work_of_separation_J_per_m2": "The energy to part the interface into two relaxed slabs, with the film still strained.", "shortest_distance_across_A": "The shortest distance between an atom of the substrate and one of the film.", "contact_potential_eV": "The film's work function less the substrate's, on the bare faces that join."}, "search": ["the learned potential PET-MAD, with D3's dispersion, relaxed 32 placings, and has a work of separation of 4.16 J/m² for this one", "TiSi₂ ends, before relaxing and in one cell of its face, in Si, Si at 0.9 Å, Ti at 1.3 Å, Ti at 2.2 Å (the cut goes through a plane of Si₂, and leaves it partly filled, with Si)", "Co₂B ends, before relaxing and in one cell of its face, in CoB, Co at 0.5 Å, CoB at 1.7 Å, Co at 2.1 Å", "the potential has no spin, and was given Ni in place of Co", "in the search, ferromagnetic Co₂B kept its bulk's structure throughout"], "other_endings": [], "bonding": "shortest distance across 2.07 Å (B–Si, the film's atom first); contacts within 1.17 times their covalent radii and 0.7 Å of both atoms' shortest: B–Si 6.7 per nm² at 2.07–2.23 Å, Co–Si 35.6 per nm² at 2.16–2.73 Å, Co–Ti 8.9 per nm² at 2.46–2.94 Å, B–Ti 4.4 per nm² at 2.47–2.51 Å", "structure": {"cell_A": [[4.756, 0.0, 0.0], [-2.357, 9.458, 0.0], [0.0, 0.0, 40.32]], "symbols": "Si Si Ti Ti Si Si Si Si Ti Ti Si Si Si Si Ti Ti Si Si Si Si Ti Ti Si Si Si Si Ti Ti Si Si Si Si Ti Ti Si Si Si Si Ti Ti Si Si Si Si Ti Ti Si Si Co B Co Co B Co Co B Co Co B Co Co B Co Co B Co Co B Co Co B Co Co B Co Co B Co Co B Co Co B Co Co B Co Co B Co Co B Co Co B Co Co B Co Co B Co Co B Co Co B Co Co B Co", "substrate_atoms": 48, "positions_from_the_learned_potential_A": [[0.04, 8.7, 7.43], [0.13, 2.03, 8.01], [1.26, 4.31, 8.36], [2.44, 1.54, 9.16], [3.68, 3.76, 9.77], [0.09, 0.94, 10.5], [1.22, 3.17, 10.77], [2.37, 0.41, 11.75], [3.63, 2.58, 12.06], [1.24, 4.51, 12.96], [1.26, 1.99, 13.29], [3.64, 3.9, 14.22], [3.58, 1.4, 14.5], [1.2, 3.32, 15.42], [1.22, 0.79, 15.75], [3.6, 2.7, 16.65], [3.63, 0.16, 16.96], [1.24, 2.1, 17.89], [2.32, 4.36, 18.09], [3.48, 1.47, 18.98], [-0.04, 3.7, 19.33], [0.93, 1.03, 20.32], [2.31, 3.17, 20.41], [3.31, 1.25, 21.43], [3.59, 3.97, 7.43], [1.33, 6.76, 8.01], [2.46, 9.04, 8.36], [-1.12, 6.27, 9.16], [0.12, 8.48, 9.77], [1.29, 5.67, 10.5], [2.42, 7.9, 10.77], [-1.18, 5.14, 11.75], [0.07, 7.31, 12.06], [2.44, 9.24, 12.96], [2.46, 6.72, 13.29], [0.08, 8.63, 14.22], [0.02, 6.13, 14.5], [2.4, 8.04, 15.42], [2.42, 5.52, 15.75], [0.05, 7.45, 16.68], [0.07, 4.93, 16.96], [2.48, 6.87, 17.97], [-1.15, 9.04, 18.27], [0.12, 6.24, 19.08], [1.23, 8.48, 19.68], [2.7, 5.56, 20.26], [-1.48, 7.82, 21.28], [0.69, 4.74, 21.51], [-0.63, 7.61, 32.89], [2.54, 6.33, 32.62], [1.75, 8.2, 32.34], [0.97, 6.26, 31.23], [2.54, 4.98, 30.96], [-1.41, 6.85, 30.68], [1.75, 8.07, 29.57], [0.15, 0.48, 29.3], [1.74, 5.5, 29.03], [-1.41, 6.72, 27.91], [2.55, 8.59, 27.64], [0.97, 7.31, 27.37], [1.74, 5.37, 26.25], [2.54, 7.25, 25.98], [1.75, 9.12, 25.71], [0.97, 7.18, 24.59], [2.54, 5.9, 24.32], [-1.41, 7.77, 24.05], [1.75, 8.99, 22.93], [2.54, 4.55, 22.66], [1.74, 6.42, 22.39], [4.11, 1.3, 32.89], [2.53, 0.02, 32.62], [1.73, 1.89, 32.34], [-1.41, 9.41, 31.23], [0.17, 8.13, 30.96], [3.33, 0.55, 30.68], [1.73, 1.76, 29.57], [2.54, 3.63, 29.3], [-0.63, 8.66, 29.03], [3.33, 0.42, 27.91], [2.53, 2.29, 27.64], [0.95, 1.0, 27.37], [-0.63, 8.53, 26.25], [2.53, 0.94, 25.98], [1.73, 2.81, 25.71], [0.95, 0.87, 24.59], [0.17, 9.05, 24.32], [3.33, 1.46, 24.05], [1.73, 2.68, 22.93], [0.17, 7.7, 22.66], [1.73, 0.12, 22.39], [1.74, 4.46, 32.89], [0.16, 3.17, 32.62], [-0.64, 5.05, 32.34], [3.34, 3.11, 31.23], [0.15, 1.83, 30.96], [0.96, 3.7, 30.68], [-0.64, 4.92, 29.57], [0.17, 6.79, 29.3], [4.11, 2.35, 29.03], [0.96, 3.57, 27.91], [0.16, 5.44, 27.64], [3.34, 4.16, 27.37], [4.11, 2.22, 26.25], [0.16, 4.09, 25.98], [-0.64, 5.96, 25.71], [3.34, 4.03, 24.59], [0.16, 2.75, 24.32], [0.96, 4.62, 24.05], [-0.64, 5.83, 22.93], [0.15, 1.4, 22.66], [-0.64, 3.27, 22.39]], "relaxed_positions_A": [[0.04, 8.7, 7.43], [0.13, 2.03, 8.01], [1.26, 4.31, 8.36], [2.44, 1.54, 9.16], [3.68, 3.76, 9.77], [0.09, 0.94, 10.5], [1.22, 3.17, 10.77], [2.37, 0.41, 11.75], [3.63, 2.58, 12.06], [1.24, 4.51, 12.96], [1.26, 1.99, 13.29], [3.64, 3.9, 14.22], [3.58, 1.4, 14.5], [1.2, 3.32, 15.42], [1.22, 0.79, 15.75], [3.58, 2.69, 16.66], [3.6, 0.16, 16.98], [1.2, 2.1, 17.89], [2.34, 4.36, 18.11], [3.48, 1.46, 19.04], [-0.03, 3.68, 19.34], [0.93, 1.04, 20.43], [2.31, 3.15, 20.46], [3.32, 1.23, 21.5], [3.59, 3.97, 7.43], [1.33, 6.76, 8.01], [2.46, 9.04, 8.36], [-1.12, 6.27, 9.16], [0.12, 8.48, 9.77], [1.29, 5.67, 10.5], [2.42, 7.9, 10.77], [-1.18, 5.14, 11.75], [0.07, 7.31, 12.06], [2.44, 9.24, 12.96], [2.46, 6.72, 13.29], [0.08, 8.63, 14.22], [0.02, 6.13, 14.5], [2.4, 8.04, 15.42], [2.42, 5.52, 15.75], [0.02, 7.45, 16.69], [0.06, 4.93, 16.97], [2.47, 6.86, 18.01], [-1.18, 9.05, 18.32], [0.1, 6.24, 19.06], [1.17, 8.46, 19.77], [2.79, 5.54, 20.35], [-1.43, 7.83, 21.34], [0.66, 4.84, 21.46], [-0.63, 7.61, 32.86], [2.55, 6.33, 32.59], [1.75, 8.2, 32.32], [0.97, 6.27, 31.2], [2.55, 4.99, 30.93], [-1.4, 6.86, 30.66], [1.75, 8.07, 29.54], [0.16, 0.49, 29.27], [1.75, 5.51, 29.0], [-1.4, 6.73, 27.88], [2.55, 8.6, 27.61], [0.98, 7.32, 27.34], [1.73, 5.35, 26.19], [2.54, 7.25, 26.0], [1.76, 9.14, 25.72], [0.96, 7.18, 24.62], [2.54, 5.89, 24.25], [-1.42, 7.78, 24.12], [1.81, 9.0, 22.8], [2.53, 4.62, 22.68], [1.74, 6.53, 22.43], [4.12, 1.31, 32.86], [2.54, 0.03, 32.59], [1.74, 1.9, 32.32], [-1.4, 9.42, 31.2], [0.18, 8.14, 30.93], [3.34, 0.55, 30.66], [1.74, 1.77, 29.54], [2.54, 3.64, 29.27], [-0.62, 8.66, 29.0], [3.34, 0.42, 27.88], [2.54, 2.29, 27.61], [0.96, 1.01, 27.34], [-0.62, 8.53, 26.23], [2.52, 0.95, 25.97], [1.73, 2.83, 25.69], [0.94, 0.88, 24.58], [0.23, 9.04, 24.33], [3.32, 1.47, 24.06], [1.72, 2.67, 22.74], [0.21, 7.74, 22.79], [1.8, 0.06, 22.51], [1.74, 4.46, 32.86], [0.16, 3.18, 32.59], [-0.63, 5.05, 32.32], [3.34, 3.12, 31.2], [0.16, 1.83, 30.93], [0.97, 3.7, 30.66], [-0.63, 4.92, 29.54], [0.17, 6.79, 29.27], [4.12, 2.36, 29.0], [0.97, 3.57, 27.88], [0.17, 5.45, 27.61], [3.35, 4.16, 27.34], [4.11, 2.22, 26.2], [0.14, 4.09, 25.95], [-0.65, 5.95, 25.7], [3.33, 4.01, 24.49], [0.18, 2.73, 24.17], [0.92, 4.61, 24.01], [-0.68, 5.92, 22.85], [0.21, 1.44, 22.75], [-0.7, 3.29, 22.18]], "largest_force_eV_per_A": 0.046}, "run_times": ["structure search with the learned potential PET-MAD and D3 (111 atoms): 176 s on 16 vCPUs (AMD EPYC).", "r²SCAN+rVV10 relaxation of a slab in our DFT code, 3 runs (48 to 111 atoms): 64 to 630 s each on 16 vCPUs (AMD EPYC).", "r²SCAN+rVV10 single point of a slab in our DFT code (111 atoms): 370 s on 60 vCPUs (AMD EPYC).", "r²SCAN+rVV10 single point of a slab in our DFT code, 2 runs (48 to 63 atoms): 69 to 512 s each on 16 vCPUs (Intel Xeon)."]}